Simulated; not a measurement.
{"material": "amorphous C₆₇B₂₈Si₅ at 2.778 g/cm³", "nominal_atomic_percent": {"B": 28.0, "C": 67.0, "Si": 5.0}, "how_its_cells_were_made": "Learned potentials (NEPs) cooled 6 melts of about 100 atoms (starting temperature 4200 to 4600 K) at 9.3 to 39 K/ps, at the stated density. Of several coolings of each, the amorphous one of lowest energy was annealed by the learned potential PET-MAD. The amorphous ones were 5 from NEP89. VASP, in r²SCAN+rVV10 without spin, then relaxed each glass's atoms at 0 K. Springs hindered gas molecules from forming while it was hot. The density is an input. So fast a quench leaves far more dangling bonds than a real film has, and the composition may really crystallise or unmix.", "remarks": ["Some of these results are doubtful; see the notes after them."], "cell": "Number 5 of 5. One cell's values scatter about the glass's.", "atoms_in_the_cell": {"B": 28, "C": 67, "Si": 5}, "structure": {"method": "A learned potential's quench, last relaxed in r²SCAN+rVV10 by our DFT code.", "cubic_cell_side_angstrom": 9.069, "positions_angstrom": {"B": [[5.44, 3.1, 6.72], [7.3, 5.18, 3.33], [8.49, 6.14, 6.58], [8.83, 7.72, 2.9], [7.27, 8.6, 4.58], [8.71, 2.15, 0.17], [5.57, 5.24, 7.52], [0.7, 7.9, 5.2], [1.64, 0.81, 1.86], [8.86, 4.43, 8.12], [5.9, 3.26, 4.36], [8.98, 4.09, 6.44], [8.64, 6.62, 0.64], [3.6, 7.5, 0.45], [3.16, 3.39, 4.14], [3.7, 4.29, 5.53], [4.74, 2.56, 0.02], [3.16, 1.5, 3.95], [7.84, 0.1, 1.63], [0.4, 1.14, 6.69], [4.41, 1.12, 5.52], [2.26, 3.09, 5.66], [6.97, 6.77, 6.27], [4.65, 7.36, 7.21], [5.83, 7.18, 2.06], [4.88, 2.91, 2.28], [3.95, 4.7, 0.29], [6.55, 4.26, 0.78]], "C": [[6.36, 8.65, 1.72], [2.47, 4.72, 0.75], [0.52, 1.77, 2.64], [8.9, 6.06, 8.18], [2.09, 8.42, 4.62], [3.54, 6.13, 7.18], [5.08, 7.37, 5.54], [4.42, 6.73, 1.51], [1.01, 8.27, 7.84], [1.89, 0.67, 4.19], [0.24, 5.64, 1.68], [0.27, 5.49, 4.15], [3.88, 5.83, 2.45], [8.85, 8.07, 1.34], [5.63, 2.13, 5.58], [2.59, 5.14, 2.31], [2.02, 7.23, 0.63], [4.59, 4.24, 4.25], [7.05, 4.36, 4.65], [7.43, 4.63, 5.97], [3.61, 0.64, 8.06], [0.73, 3.32, 5.35], [0.49, 6.21, 5.43], [4.68, 5.69, 3.68], [6.06, 6.67, 7.55], [2.13, 2.47, 8.35], [2.96, 1.46, 1.45], [8.3, 1.61, 1.78], [1.69, 3.65, 0.13], [1.71, 5.9, 1.37], [6.08, 6.36, 3.46], [7.57, 4.05, 2.06], [4.26, 0.22, 4.22], [3.99, 6.68, 4.76], [0.45, 1.03, 4.04], [2.09, 6.29, 7.34], [3.43, 8.07, 4.42], [1.3, 6.96, 8.33], [7.25, 2.51, 8.72], [6.54, 4.17, 7.05], [0.83, 1.51, 8.24], [0.77, 3.37, 2.76], [0.34, 3.55, 0.42], [4.14, 4.92, 7.85], [1.14, 0.17, 8.76], [7.33, 2.62, 2.3], [6.31, 7.29, 4.77], [4.3, 8.46, 8.42], [2.86, 2.58, 7.02], [6.16, 2.29, 2.98], [0.02, 1.9, 5.32], [1.79, 6.02, 6.05], [0.47, 8.67, 6.59], [2.06, 4.05, 3.21], [5.04, 3.81, 0.99], [3.51, 1.21, 6.83], [6.06, 1.85, 8.73], [9.03, 4.17, 1.69], [4.02, 3.6, 7.07], [7.29, 3.97, 8.33], [3.32, 1.75, 0.03], [3.66, 1.99, 2.48], [3.2, 5.78, 5.69], [8.91, 6.18, 3.03], [0.71, 4.11, 4.06], [1.22, 8.57, 1.06], [8.78, 8.67, 4.1]], "Si": [[5.84, 0.49, 3.27], [6.76, 6.25, 0.13], [7.24, 1.31, 5.52], [7.65, 8.62, 7.08], [6.0, 0.04, 8.94]]}}, "density": {"method": "It's an input.", "g_per_cm3": 2.78}, "pressure": {"method": "The static pressure at that density, in r²SCAN+rVV10 by our DFT code.", "known_error": "It was within 1.5 GPa of VASP's in 19 films. It depends on the quench, and isn't a prediction of a deposited film's stress.", "gpa": 5.1}, "thermal_conductivity": {"method": "Calculated by the harmonic theory of Allen and Feldman, in r²SCAN+rVV10 without spin, by our plane-wave PAW DFT code. That relaxed the cell's atoms again at its volume, to 0.003 eV/Å, and found its force constants by perturbation theory, at 500 eV and the k-point (¼, ¼, ¼). They were interpolated to 4×4×4 wavevectors, with the long-ranged forces of the Born charges. A mode's diffusivity sums its couplings to the others by the heat flux, and we gave that sum's delta function a Gaussian's standard deviation of 2.5 meV, which is four spacings of the lower half of the modes. The modes have Bose–Einstein statistics, and the structure is frozen at every temperature. Anharmonicity, the long free paths of sound waves, any electrons' heat and a film's interfaces are left out.", "known_error": "It failed its check, and can read far too low. For 17 films of silicon nitride, silicon and carbon at room temperature, it gave a median 0.7 of the measured value, and 0.4 to 1.0 for eight in ten. It told them apart no better than one constant does. Hydrogenated silicon came out at a third of the measured value, and a bulk diamond-like carbon at under a tenth. Three carbon films read 0.8 to 1.5 at room temperature, and 0.4 to 0.9 at 100 K.", "cautions": ["Some of these results are doubtful; see the notes after them."], "at_300_k_w_per_m_k": 1.74, "along_x_y_and_z_at_300_k_w_per_m_k": [1.8, 1.69, 1.74], "by_temperature_w_per_m_k": {"100 K": 0.434, "150 K": 0.809, "200 K": 1.17, "250 K": 1.48, "300 K": 1.74, "400 K": 2.11, "500 K": 2.34, "600 K": 2.49}, "notes_on_the_results": {"cautions": ["In this cell, halving or doubling the Gaussian changes the value at 100 K by 27%."]}}, "dielectric_response": {"method": "Perturbation theory in r²SCAN+rVV10 by our DFT code, on a shifted 2×2×2 mesh, with the ions' part from the harmonic modes at Γ. One soft mode can dominate that part in a cell.", "known_error": "These weren't checked against measurements, and defect levels in a quenched cell's gap can inflate them. In 16 cells the electronic constant was a median 7% above that of a method in VASP, and the static one 11%. In this cell, the program warned that the k-points may be too few for this response.", "electronic_dielectric_constant": 14.4, "static_dielectric_constant": 19.8, "mean_born_charges_e": {"B": 1.15, "C": -0.65, "Si": 2.32}}, "notes_on_the_results": {"remarks": ["1 of the 6 melts ended with crystallites or stacked layers, and is left out."]}, "run_times": ["r²SCAN+rVV10 relaxation, perturbation theory with a field and Allen–Feldman sums in our DFT code (100 atoms): 239 s on 16 vCPUs (AMD EPYC)."]}